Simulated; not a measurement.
{"formula": "Lu2ZrO5", "space_group": "Cmcm", "property": "point defect", "of": {"defect": "Lu vacancy"}, "method": {"name": "r²SCAN supercell at one k-point, searched from several starting structures in PBEsol, corrected for its size, and set against HSE06's band edges", "program": "VASP 6.6.1, with our DFT code for the band edges and the permittivity, and pydefect 0.10.1 for the correction"}, "notes": ["Charges from +3 to −3 were calculated, in a supercell of 80 atoms whose images lie 10.8 Å apart. There, at one mean-value k-point, away from Γ, VASP relaxed 53 defect structures with PBEsol, and then, with r²SCAN, the best at each charge that the defect held. A relaxation stops, often at its first step in the second functional, once it is predicted to gain under 4 meV more in the first or 8 meV in the second, and that gain is counted. One that runs out of steps may have up to 50 meV left. The size correction (after Kumagai and Oba) uses a static permittivity of 9.3 to 15.4 by axis.", "At a charge of −1 or above, the vacancy's holes can bond the anions around it in many ways. So further starting structures brought those anions together, or moved one towards the empty site. The most promising new structures, if any, were also relaxed in r²SCAN, and count where it finds them clearly lower. A still lower one isn't ruled out.", "Only the nearest neighbours are listed, so longer bonds may be left out.", "The remaining notes are on the crystal's structure and ground state.", "The gap in r²SCAN is typically 20 to 30% too narrow, by our tests."], "caution": "Some of these results are doubtful; see the notes after them.", "structure": {"cell": {"a": 4.059, "b": 10.937, "c": 10.772}, "sites": [["Lu", "8f", 0, 0.1397, 0.0641], ["Zr", "4c", 0, 0.8201, 0.25], ["O", "4c", 0, 0.2556, 0.25], ["O", "8f", 0, 0.0481, 0.6182], ["O", "8f", 0, 0.2948, 0.5828]], "relaxed_in": "r²SCAN", "starting_structure": "a calculated one, made by putting other elements into a structure from the Materials Project or the Crystallography Open Database and relaxing it with the learned potential PET-OMat"}, "values": {"stable_charges": null, "transition_levels": null, "formation_energy_with_fermi_level_at_valence_band_top_eV": null, "formation_energy_with_fermi_level_in_mid_gap_eV": null}, "ground_state": {"method": "r²SCAN", "program": "our DFT code", "energy_above_hull_meV_per_atom": 37, "magnetic_order": "none"}, "notes_on_the_results": {"notes": ["The band edges are HSE06's, by our DFT code, 5.8 eV apart. Aligned by the mean electrostatic potential, HSE06's valence-band top lies 0.92 eV below r²SCAN's, and its conduction-band bottom 0.33 eV above r²SCAN's, whose gap is 4.55 eV with the supercell's settings. Unless it is said below, a deep level stays put while those edges move, so its depth changes by that edge's shift.", "The defect's levels aren't settled, since r²SCAN puts Lu's 4f levels so high that they make much of the valence-band top, and would take a hole that belongs elsewhere.", "What follows is what came out all the same, and none of it is settled. As the Fermi level rises through the gap, the defect's charge goes from +3 to +2, then +1, then 0, then −1, then −2, then −3. (+3/+2) lies 0.51 eV above the valence-band top and 5.29 eV below the conduction-band bottom. (+2/+1) lies 0.89 eV above the valence-band top and 4.90 eV below the conduction-band bottom. (+1/0) lies 1.07 eV above the valence-band top and 4.73 eV below the conduction-band bottom. (0/−1) lies 1.60 eV above the valence-band top and 4.20 eV below the conduction-band bottom. (−1/−2) isn't settled: it comes out 1.66 eV above the valence-band top and 4.14 eV below the conduction-band bottom, but would move towards the trapped hole's level by as much as that one is too deep. The crossing (−1/−3) doesn't depend on that, and lies 1.95 eV above the valence-band top. (−2/−3) lies 2.23 eV above the valence-band top and 3.57 eV below the conduction-band bottom: its hole traps itself on a pair of O that were 2.69 Å apart. That comes from the closed shell's own orbital, counted from the band edge, which avoids the self-interaction that spreads such a carrier. This level moves with that edge, so HSE06's shift is no part of its depth.", "At a charge of −3, its 6 nearest O (at first 2.13 to 2.37 Å away) move by 0.1 to 0.4 Å outwards. At a charge of −1, one O atom nearby moves 2.9 Å, into the empty site, and then has 1 O at 1.53 Å. At a charge of 0, with one unpaired electron and 82% of the atoms' spin on two O, one O atom nearby moves 2.8 Å, into the empty site, and then has 1 O at 1.40 Å. At a charge of +1, one O atom nearby moves 2.0 Å, into the empty site, and then has 2 O at 1.49 Å. At a charge of +2, with one unpaired electron and 64% of the atoms' spin on three O, one O atom nearby moves 2.0 Å, into the empty site, and then has 2 O at 1.40 to 1.44 Å. At a charge of −2 the defect has the trapped hole. It is shared by two O, which close from 2.69 to 2.33 Å and hold 57% and 25% of its orbital.", "Formation energy, not settled: 2.38 eV with the Fermi level in mid-gap (3.12 eV at the valence-band top and −6.32 eV at the conduction-band bottom), under the conditions of growth that favour the defect most, with a chemical potential, counted from the element at 0 K, of −8.00 eV for Lu, in equilibrium with O₂ gas at 1000 K and 1 bar and solid Lu₂O₃ from the Materials Project. Under the conditions that favour it least, it costs 6.65 eV more. Where the energy is below zero, the defect would form until it had moved the Fermi level. These energies put the crystal 37 meV per atom above its competing phases of other formulas, so it is taken as level with them, which narrows the chemical potentials' range or fixes them.", "At a charge of −2 the defect can capture an electron from the conduction-band bottom, which frees 3.57 eV. Its luminescence isn't settled, since its levels aren't, so these numbers are only for information. The atoms then move, by 2.9 amu^½ Å in mass-weighted distance, and give 1.39 eV to phonons, so the emission peaks at 2.18 eV. Of that relaxation, 0.38 eV is the correction for the cell's size, mostly for the ions' polarisation beyond it. The motion and its forces are only those within the cell. By the forces that set off that motion, the phonons' mean energy is 55 meV, and so the Huang–Rhys factor is 25. That makes the band 0.65 eV wide at half its height in the cold, and 0.73 eV at 300 K. The two states' parabolas cross 0.85 eV up, which is the classical barrier to capture without light. Any error in HSE06's gap passes into these energies."], "on_the_method": {"known_error": "This sort of defect wasn't checked systematically, but donors' levels deeper than 0.1 eV were 0.4 eV from measured ones on average, and anion vacancies' 0.6 eV; formation energies were 0.5 eV off for Schottky and Frenkel pairs, nearly all in halides, and a like calculation of neutral oxygen vacancies was 0.8 eV off."}}, "run_times": {"this_property": ["Our DFT code, r²SCAN single point (16 atoms, 48 k-points): 6 s on 4 vCPUs (AMD EPYC 9R45).", "Our DFT code, HSE06 single point with band energies (16 atoms, 24 k-points, bands at 3 k-points): 78 s on 16 vCPUs (AMD EPYC).", "Our DFT code, r²SCAN single point with band energies (16 atoms, 96 k-points, bands at 4 k-points): 17 s on 4 vCPUs (AMD EPYC).", "Our DFT code, r²SCAN DFPT Γ-point phonons, permittivity and Born charges with their ground state (16 atoms, 48 k-points, further k-points of its own for the field's response): 3.4 min on 4 vCPUs (Intel Xeon Platinum 8488C).", "pydefect, finite-size charge corrections, 68 runs: 2 to 4 s each on 4 vCPUs, summing to 2.9 min.", "Its runs, timed or not, include those on the perfect crystal, and any on an element, but not those behind its hull of competing phases."]}}